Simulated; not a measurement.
{"formula": "CeCu4Al", "space_group": "Cmmm", "property": "Bader charges", "method": {"name": "r²SCAN, with Bader's analysis of the density", "program": "our DFT code", "known_error": "In our tests on over 100 crystals, our DFT code's and VASP's mean charges of an element differed by 0.01 e in the median, and by about 0.3 e at most, in perchlorates, where our DFT code's match a calculation with all the electrons."}, "notes": ["Sites are numbered by element in the order of the structure's list, and are given only where an element's atoms differ by 0.05 e or more.", "A Bader charge is not an oxidation state: in a salt it's usually smaller, and in an alloy it also counts how the atoms share the space.", "Our own script averages the atoms' charges, and gives any maximum of the density on a bond between two like atoms of a non-metal or metalloid to those atoms.", "Electrons between the atoms, as in an electride, count as an atom's unless the density has a maximum there.", "The remaining notes are on the crystal's structure and ground state.", "r²SCAN leaves the 4f electron of trivalent Ce at the Fermi level, which can make an insulator a metal. A partly filled 4f shell has several states in r²SCAN, and a calculation can end in one that is up to 0.1 eV per atom above the lowest.", "r²SCAN can give a metal moments that are too large, or that the real one lacks, and can choose the wrong order."], "values": {"mean_charges_e": {"Ce": 1.43, "Cu": -0.64, "Al": 1.12}, "charges_of_unlike_sites_e": {"Cu1": -0.61, "Cu2": -0.66}, "mean_basin_volumes_Å3": {"Ce": 20.3, "Cu": 15.8, "Al": 10.8}}, "structure": {"cell": {"a": 5.17, "b": 8.787, "c": 4.161}, "sites": [["Ce", "2a", 0, 0, 0], ["Cu", "4f", 0.25, 0.25, 0.5], ["Cu", "4i", 0, 0.3326, 0], ["Al", "2c", 0.5, 0, 0.5]], "relaxed_in": "r²SCAN", "starting_structure": "a calculated one from the Materials Project"}, "ground_state": {"method": "r²SCAN", "program": "our DFT code", "energy_above_hull_meV_per_atom": 0, "magnetic_order": "antiferromagnetic"}, "run_times": {"this_property": ["Our DFT code, r²SCAN single point with Bader charges (12 atoms, 500 k-points, spin-polarised): 5.1 min on 16 vCPUs (AMD EPYC)."]}}